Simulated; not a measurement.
{"formula": "Ca4MnF10", "space_group": "R-3m", "property": "Bader charges", "method": {"name": "r²SCAN+U (U = 1.7 eV on Mn), with Bader's analysis of the density", "program": "our DFT code", "known_error": "In our tests on over 100 crystals, our DFT code's and VASP's mean charges of an element differed by 0.01 e in the median, and by about 0.3 e at most, in perchlorates, where our DFT code's match a calculation with all the electrons."}, "notes": ["A Bader charge is not an oxidation state: in a salt it's usually smaller, and in an alloy it also counts how the atoms share the space.", "Our own script averages the atoms' charges, and gives any maximum of the density on a bond between two like atoms of a non-metal or metalloid to those atoms.", "The remaining notes are on the crystal's structure and ground state.", "In our tests on five chlorides and bromides, the gap in r²SCAN with a U was up to 1.5 eV too narrow. We have tested no fluoride, whose gap may be several eV too narrow.", "r²SCAN+U can choose the wrong magnetic order, or give one to a crystal that really has none."], "structure": {"cell": {"a": 3.817, "c": 46.475}, "sites": [["Ca", "6c", 0, 0, 0.2007], ["Ca", "6c", 0, 0, 0.3978], ["Mn", "3a", 0, 0, 0], ["F", "6c", 0, 0, 0.0472], ["F", "6c", 0, 0, 0.1498], ["F", "6c", 0, 0, 0.2517], ["F", "6c", 0, 0, 0.3479], ["F", "6c", 0, 0, 0.4488]], "relaxed_in": "r²SCAN+U (U = 1.7 eV on Mn)", "starting_structure": "a calculated one from the Alexandria database"}, "values": {"mean_charges_e": {"Ca": 1.69, "Mn": 1.68, "F": -0.84}, "mean_basin_volumes_Å3": {"Ca": 11.2, "Mn": 10.2, "F": 14.0}}, "ground_state": {"method": "r²SCAN+U", "program": "our DFT code", "energy_above_hull_meV_per_atom": 11, "magnetic_order": "antiferromagnetic"}, "run_times": {"this_property": ["Our DFT code, r²SCAN+U single point with Bader charges (30 atoms, 256 k-points, spin-polarised): 99 s on 16 vCPUs (AMD EPYC)."]}}